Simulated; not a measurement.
{"film": "amorphous In–Ga–Zn oxide (In:Ga:Zn = 3:1:1)", "defect": "an oxygen vacancy", "method": "Plane-wave PAW DFT in VASP 6.6.1, with the potentials In_d, Ga_d_GW, Zn, O and H, at 450 eV, in a periodic amorphous cell of about 72 metal atoms, made self-consistent at the one k-point (¼, ¼, ¼). Each run begins with a rough one in PBEsol, which in a charged cell gives a BRMIX warning, as it starts from neutral atoms. Every run is a single point at a structure that r²SCAN relaxed in our DFT code, in a cell that a learned potential had quenched. A defect's structure is a minimum from a search about one site. It needn't be the lowest there, nor its charge the stable one. The cell has one defect for about 100 O, and a uniform background cancels any charge. Its O are matched to the perfect film's by the least movement, which also names any vacant site, and a distance from the defect is from the nearest of that site and its H. r²SCAN and LAK are meta-GGAs, and HSE06 is a screened hybrid. A quadrupole coupling, as NMR sees it, is C_Q = eQV_zz/h, where V_zz is the largest principal value in size of the electric field gradient at the nucleus, with the atoms at rest and no spin. η is that tensor's asymmetry, from 0 to 1, and near 1 the sign of C_Q means little. Q is 2.85783 for ²H, −25.58 for ¹⁷O, 772 for ¹¹⁵In, 107 for ⁷¹Ga and 122 for ⁶⁷Zn, in mb (Pyykkö, Mol. Phys. 116, 1328, 2018), the last good to 8%. The cores are frozen, so their polarisation is left out. The atoms described are any H, any hydroxyl's O, the nearest metal to any H on metal and, where electrons are trapped, the nearby metal or pair of metals whose spheres gain most s electrons in r²SCAN. Beside an H, those must also match the metals that hold the electrons in our DFT code. If that leaves no O or no metal, the most changed one is added, which is that within 4 Å whose 1s level the defect moves most, up or down. In, Ga and Zn count as bonded to O within 2.65, 2.35 and 2.5 Å, and to H within 2.45, 2.2 and 2.25, and H to O within 1.3.", "film's_making": "The film is modelled by 8 cubic, periodic and stoichiometric cells of 168 atoms, with no surface and no hydrogen of their own. A learned potential cooled each from a melt, at 10 K/ps from 1,900 to 700 K, at no pressure. r²SCAN relaxed the cells to zero pressure, though a cube keeps a shear stress of about 1 GPa, and aged them: it put a vacancy (neutral, and +2) or a proton at each O, or a hydride beside each metal atom, relaxed, undid that and relaxed again, and kept any form that was over 0.04 eV lower with no O–O or metal–metal bond. A wider search can still find lower ones. A sputtered or ALD film isn't made so, and its structure may differ.", "known_errors": "Against PySCF's r²SCAN with all electrons in 11 small molecules, the gradients at In, Ga and Zn were on average 10 to 12% too small with the usual potentials, and 2 to 4% with semicore ones, which free the next s and p shells. With either they were about 4% too small at O, and 3% too large at H. In four cells of amorphous InGaZnO₄, semicore potentials raised In's by 10%, Ga's by 9% and Zn's by 4%. No value here is corrected for that. In five defects' cells with the usual potentials, a cutoff of 600 eV or four k-points moved an element's in r²SCAN by under 1% on average. No larger cell was tried, and no second code has repeated a film.", "lab_check": "Against seven measured couplings of Zn, Ga and O in crystalline oxides and hydroxides, r²SCAN's median miss was 20%, which misses our bar of 15%, LAK's 20% and HSE06's 18%. r²SCAN's were 20 to 26% too small at three Ga, 43% at the one Zn, and up to 17% too large at three O. With semicore potentials, which we tried afterwards, its median miss was 18%. We found none at In or H, or in a film.", "series": "Quadrupole couplings: oxygen vacancies in amorphous In–Ga–Zn oxide (In:Ga:Zn = 3:1:1)", "cell": {"name": "cell 8, site 123", "atoms_with_no_defect": "In42 Ga14 Zn14 O98", "side_Å": 12.97, "film's_density_g/cm³": 6.27}, "charge": "0", "metals_about_the_vacant_site_in_the_perfect_film": "In4", "atoms_within_4_Å_of_the_defect_or_described_below,_by_their_numbers_in_this_cell,_xyz_in_Å": "the vacant site: 0.00 0.00 0.00; In 11: -1.40 1.04 -0.37; In 25: 1.42 1.26 -0.01; O 83: -1.92 -0.62 1.08; In 32: -0.30 -1.91 1.28; In 13: 0.19 -0.92 -2.63; O 136: 1.82 0.30 -2.31; O 124: -1.76 -1.61 -1.79; O 93: 3.01 0.01 0.16; O 122: 1.22 2.04 2.10; O 133: 0.61 -2.72 -1.75; O 78: -1.93 2.47 1.17; O 129: 1.51 -2.90 1.30; O 127: -1.27 2.70 -1.96; O 80: 2.13 -0.60 2.88; O 128: -3.23 0.94 -1.38; Zn 63: -0.59 2.71 2.61; O 86: 2.27 2.93 -0.95; O 163: -1.11 -3.66 0.45", "about_this_form": ["This form is a minimum in r²SCAN, but not in HSE06. Relaxing it in HSE06 in our DFT code led to another structure, with a move of 0.7 Å and a formation energy about 0.1 eV lower. All values here, HSE06's included, are at r²SCAN's structure.", "The film doesn't go back once this defect is undone, so its changes include a lasting rearrangement."], "nuclei": [{"nucleus": "¹⁷O of atom 83", "is": "the most changed O within 4 Å", "neighbours_(and_how_many_O_each_metal_has)": "In at 2.08 Å (4 O), In at 2.26 Å (4 O), In at 2.26 Å (6 O)", "from_the_defect_Å": 2.29, "in_the_perfect_film": "In at 2.10 Å (5 O), In at 2.12 Å (5 O), In at 2.16 Å (6 O)", "moved_from_there_Å": 0.98, "in_the_perfect_film_in_r²SCAN": {"C_Q_MHz": 4.78, "η": 0.68}, "C_Q_MHz": {"r²SCAN": 6.47, "LAK": 5.98, "HSE06": 6.8}, "η": {"r²SCAN": 0.33, "LAK": 0.37, "HSE06": 0.33}}, {"nucleus": "¹¹⁵In of atom 25", "is": "a metal with a share of the trapped electrons", "neighbours": "O at 2.03, 2.10, 2.26 and 2.52 Å; nearest metal In at 2.85 Å", "from_the_defect_Å": 1.89, "in_the_perfect_film": "O at 2.03, 2.03, 2.13, 2.13 and 2.59 Å; nearest metal Ga at 3.26 Å", "moved_from_there_Å": 0.29, "s_electrons_gained_in_r²SCAN": 0.09, "in_the_perfect_film_in_r²SCAN": {"C_Q_MHz": 251, "η": 0.76}, "C_Q_MHz": {"r²SCAN": 259, "LAK": -270, "HSE06": -272}, "η": {"r²SCAN": 1.0, "LAK": 0.96, "HSE06": 0.99}}, {"nucleus": "¹¹⁵In of atom 11", "is": "a metal with a share of the trapped electrons", "neighbours": "O at 2.09, 2.17, 2.26 and 2.31 Å; nearest metal In at 2.85 Å", "from_the_defect_Å": 1.78, "in_the_perfect_film": "O at 2.04, 2.10, 2.12, 2.19 and 2.29 Å; nearest metal Ga at 3.02 Å", "moved_from_there_Å": 0.48, "s_electrons_gained_in_r²SCAN": 0.08, "in_the_perfect_film_in_r²SCAN": {"C_Q_MHz": -195, "η": 0.77}, "C_Q_MHz": {"r²SCAN": -279, "LAK": -290, "HSE06": -297}, "η": {"r²SCAN": 0.4, "LAK": 0.37, "HSE06": 0.4}}], "other_atoms_within_4_Å": {"columns": "the atom (and its neighbours), its distance from the defect in Å, C_Q in MHz in the perfect film in r²SCAN, the same here in r²SCAN, LAK and HSE06, and η here in r²SCAN", "rows": ["In 32 (4 O, was 5 O) 2.32 114 -296 -292 -323 0.09", "In 13 (5 O, was 6 O) 2.79 213 361 359 377 0.47", "O 136 (In3Ga) 2.96 3.22 -3.03 -2.87 -3.18 0.96", "O 124 (InGa2) 2.98 5.08 5.41 5.14 5.59 0.33", "O 93 (In2Ga) 3.01 4.97 5.14 4.68 5.46 0.23", "O 122 (In2GaZn) 3.17 2.62 1.54 1.33 1.69 0.64", "O 133 (In3) 3.29 3.23 3.73 3.52 3.93 0.60", "O 78 (In3Zn) 3.35 1.69 -2.00 -1.95 -2.09 0.62", "O 129 (In2Zn) 3.51 4.13 5.68 5.39 5.83 0.44", "O 127 (In4) 3.57 4.26 2.15 1.95 2.46 0.40", "O 80 (InGa2, was In2Ga2) 3.63 -3.23 -3.64 -3.54 3.74 0.98", "O 128 (In2Ga, was InGa) 3.63 5.10 5.04 4.70 5.31 0.23", "Zn 63 (4 O) 3.81 13.2 11.4 11.7 11.6 0.39", "O 86 (In3) 3.83 5.85 5.17 4.81 5.43 0.59", "O 163 (InGaZn) 3.85 4.98 5.40 5.12 5.57 0.55"]}, "run_times": ["r²SCAN ground state, with core levels and field gradients, in VASP, 2 runs (167 to 168 atoms): 690 to 718 s each on 16 vCPUs (AMD EPYC).", "LAK ground state, with core levels and field gradients, in VASP (167 atoms): 806 s on 16 vCPUs (AMD EPYC).", "HSE06 ground state, with core levels and field gradients, in VASP (167 atoms): 2,117 s on 16 vCPUs (AMD EPYC)."]}